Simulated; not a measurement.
{"formula": "Sr4Hf3SnO12", "space_group": "P-1", "property": "doping limits", "method": {"name": "r²SCAN supercells of the charged native defects, at one k-point, corrected for their size, and set against HSE06's band edges", "program": "VASP 6.6.1, with our DFT code for the band edges and the permittivity, and pydefect 0.10.1 for the correction", "known_error": "Where two crystals' limits differed by 0.75 eV or more, the one with the lower value had reached the higher measured carrier density in 26 of 26 p-type pairs, mostly against three oxides, and 36 of 47 n-type ones, and in wide gaps the limits can be too hopeful by 0.7 eV or more."}, "notes": ["The limits are from vacancies of Sr, Hf, Sn and O; interstitial Sr, Hf, Sn and O; the antisites O on Sr, O on Hf, O on Sn, Sr on O, Hf on O, Hf on Sr, Sn on O, Sn on Sr, Sr on Hf, Sr on Sn and Sn on Hf. Of the sites of O, only three were calculated. Net charges are in brackets, with any spin. With its electrons paired, each is taken at its usual charges, or, if it has none, at growing charges of both signs, up to one that is too great for it, and beyond 4 only as far as its ions' full charges lead. Unpaired electrons are tried where one of those states has a level for them. A listed state needn't be the defect's stable one anywhere in the gap, and at a high charge may include carriers that the host traps beside it. The supercell has 80 atoms, and its images lie 11.5 Å apart. There, at one mean-value k-point, away from Γ, VASP relaxed 198 defect structures with PBEsol, and then, with r²SCAN, each defect's best at each charge that it held. A relaxation stops, often at its first step in the second functional, once it is predicted to gain under 4 meV more in the first or 8 meV in the second, and that gain is counted. One that runs out of steps may have up to 50 meV left. The size correction (after Kumagai and Oba) uses a static permittivity of 23 to 28 by axis.", "A limit is the Fermi level at which the first of these native defects costs nothing, and says nothing of whether a dopant dissolves or is shallow.", "The remaining notes are on the crystal's structure and ground state.", "The gap in r²SCAN is typically 20 to 30% too narrow, by our tests."], "structure": {"cell": {"a": 5.757, "b": 5.779, "c": 8.146, "alpha": 90.03, "beta": 90.02, "gamma": 90.03}, "sites": [["Sr", "2i", 0.0061, 0.5249, 0.2511], ["Sr", "2i", 0.4955, 0.0256, 0.2514], ["Hf", "1a", 0, 0, 0], ["Hf", "1b", 0, 0, 0.5], ["Hf", "1e", 0.5, 0.5, 0], ["Sn", "1h", 0.5, 0.5, 0.5], ["O", "2i", 0.0668, 0.0145, 0.7498], ["O", "2i", 0.215, 0.285, 0.035], ["O", "2i", 0.2227, 0.2787, 0.4638], ["O", "2i", 0.2792, 0.7775, 0.4647], ["O", "2i", 0.2851, 0.7848, 0.0346], ["O", "2i", 0.4323, 0.5134, 0.749]], "relaxed_in": "r²SCAN", "starting_structure": "a guess, made by putting other elements into another crystal's structure, and relaxing or resizing it with learned potentials"}, "values": {"host_band_gap_eV": 5.93, "p_type_limit_above_valence_band_eV": 0.92, "n_type_limit_below_conduction_band_eV": 1.46, "growth_for_these_limits": "the best for each doping"}, "ground_state": {"method": "r²SCAN", "program": "our DFT code", "energy_above_hull_meV_per_atom": 0, "magnetic_order": "none"}, "notes_on_the_results": {"notes": ["Aligned by the mean electrostatic potential, HSE06's valence-band top lies 0.75 eV below r²SCAN's, and its conduction-band bottom 0.25 eV above r²SCAN's, whose gap is 4.93 eV with the supercell's settings. These values leave out spin–orbit coupling, which hardly changes the ground state's gap. HSE06 can make a gap this wide too narrow, and both limits too hopeful. In our tests the limits were up to 0.7 eV too hopeful in main-group oxides and nitrides, and the gaps fell shortest in salts, while those of titanates and a tantalate were about right. The chemical potentials are bounded by the crystal's competing phases, calculated in our DFT code with r²SCAN at 0 K, and by O₂ at 1000 K and 1 bar, with free energies from CODATA and the NIST-JANAF tables. Any lower form of its own formula is ignored.", "p-type limit: 0.92 eV, counted from the valence-band top into the gap. With the Fermi level there, the O vacancy (2+) costs nothing. This is in the growth that favours p-type doping most, with chemical potentials, counted from the elements at 0 K, of −4.85 eV for Sr, −10.11 eV for Hf, −4.38 eV for Sn and −1.10 eV for O, in equilibrium with O₂ gas at 1000 K and 1 bar, solid SrHfO₃ from the Materials Project, solid Sr₂HfSnO₆ from Alexandria and solid SrO from the Materials Project.", "In that growth, with the Fermi level at the valence-band top, the formation energies, in the order in which the donors would pin it, are −1.85 eV for the O vacancy (2+), −0.56 eV for Hf on Sr (2+), −0.76 eV for Sn on O (6+), −0.37 eV for interstitial Hf (4+), −0.52 eV for Hf on O (6+), −0.22 eV for interstitial Sn (4+), 0.02 eV for Sr on O (4+), 0.08 eV for Sn on Sr (2+), 0.80 eV for Sn on O (5+, spin 1/2), 0.89 eV for Hf on O (5+, spin 1/2), 1.48 eV for Sn on O (4+), 2.78 eV for Hf on O (4+), 1.54 eV for interstitial Sr (2+), 2.66 eV for interstitial Sn (3+, spin 1/2), 2.87 eV for Sr on O (3+, spin 1/2), 1.07 eV for the O vacancy (+, spin 1/2), 3.94 eV for interstitial Hf (3+, spin 1/2), 4.80 eV for Sn on O (3+, spin 1/2), 5.29 eV for O on Hf (3+, spin 1/2), 6.92 eV for Hf on O (3+, spin 1/2), 4.83 eV for interstitial Sn (2+), 5.44 eV for Sr on O (2+), 2.81 eV for Sn on Sr (+, spin 1/2), 6.05 eV for O on Sn (2+, spin 1), 6.26 eV for O on Hf (2+, spin 1), 7.44 eV for Sn on O (2+), 4.22 eV for Hf on Sr (+, spin 1/2), 11.03 eV for Hf on O (2+), 7.14 eV for O on Sn (+, spin 3/2), 7.35 eV for O on Hf (+, spin 3/2), 10.06 eV for Sr on O (+, spin 1/2), 11.68 eV for Sn on O (+, spin 1/2) and 15.01 eV for Hf on O (+, spin 1/2). For a lower form of interstitial Hf (4+), a lower form of interstitial Sn (3+, spin 1/2), a lower form of Hf on O (6+) and a lower form of Sn on O (6+) there is only a rough estimate from PBEsol, by which each would pin the Fermi level later. Around the O vacancy (2+), its nearest Sn (at first 2.07 Å away) moves about 0.2 Å outwards, and its nearest Hf (at first 2.08 Å away) moves about 0.25 Å outwards.", "n-type limit: 1.46 eV, counted from the conduction-band bottom into the gap. With the Fermi level there, the Sr vacancy (2−) and Sr on Sn (2−) cost nothing. This is in the growth that favours n-type doping most, with chemical potentials, counted from the elements at 0 K, of −2.81 eV for Sr, −5.73 eV for Hf, 0.00 eV for Sn and −3.24 eV for O, in equilibrium with elemental Sn, solid SrHfO₃ from the Materials Project and solid Sr₂HfSnO₆ from Alexandria.", "In that growth, with the Fermi level at the conduction-band bottom, the formation energies, in the order in which the acceptors would pin it, are −2.92 eV for the Sr vacancy (2−), −2.92 eV for Sr on Sn (2−), −5.76 eV for the Sn vacancy (4−), −5.48 eV for the Hf vacancy (4−), −2.61 eV for Sr on Hf (2−), −4.02 eV for O on Sr (4−), −1.79 eV for interstitial O (2−), −0.94 eV for Sn on Hf (2−), −1.36 eV for O on Sr (3−, spin 1/2), −1.26 eV for the Sn vacancy (3−, spin 1/2), −1.12 eV for the Hf vacancy (3−, spin 1/2), −1.46 eV for O on Sn (4−), −1.06 eV for O on Hf (4−), −0.09 eV for Sn on Hf (−, spin 1/2), 1.33 eV for O on Sr (2−), 2.35 eV for O on Sn (3−, spin 1/2), 2.65 eV for O on Hf (3−, spin 1/2), 4.39 eV for Sn on O (4−), 1.40 eV for interstitial O (−, spin 1/2), 5.56 eV for Sn on O (3−, spin 1/2), 12.22 eV for Hf on O (5−, spin 1/2), 2.62 eV for Sr on Sn (−, spin 1/2), 2.86 eV for Sr on Hf (−, spin 1/2), 5.78 eV for Sn on O (2−), 8.87 eV for Sr on O (3−, spin 1/2), 11.95 eV for Hf on O (4−), 6.10 eV for O on Sn (2−), 6.42 eV for O on Hf (2−), 10.95 eV for Hf on O (3−, spin 1/2), 8.79 eV for Sr on O (2−), 11.34 eV for Hf on O (2−), 7.14 eV for Sn on O (−, spin 1/2), 9.41 eV for Sr on O (−, spin 1/2), 10.45 eV for O on Sn (−, spin 1/2), 10.68 eV for O on Hf (−, spin 1/2) and 11.55 eV for Hf on O (−, spin 1/2). Where a defect costs more at a greater charge, by these energies it never takes that charge with the Fermi level in the gap. For O on Hf (6−) there is only a rough estimate from PBEsol, by which it would pin the Fermi level later. Around the Sr vacancy (2−), its 8 nearest O (at first 2.53 to 2.88 Å away) move about 0.15 Å outwards.", "O on Sr (2+), O on Sr (+), O on Hf (4+), O on Sn (4+) and O on Sn (3+) are left out, since each doesn't hold that charge here, and takes electrons from the valence band or from distant atoms. O on Sn (6−), O on Sn (5−) and Sr on O (4−) are left out, since each doesn't hold that charge here, and gives electrons to the conduction band or to distant atoms. Whether a defect holds a charge was tested only in PBEsol or r²SCAN, so a state that is left out might be held with the Fermi level between r²SCAN's band edge and HSE06's. One of the runs for each of O on Hf (2−), O on Hf (6−) and O on Sn (6−) gave no usable energy, so a cheaper form may have been missed. A hole or an electron in a wide orbital that is made of a band's own states is taken to move with that band's edge from r²SCAN to HSE06. The formation energies above include that change, which is 0.75 eV for Sr on Hf (−, spin 1/2) and 0.75 eV for Sr on Sn (−, spin 1/2)."]}, "run_times": {"this_property": ["Our DFT code, r²SCAN single point (20 atoms, 36 k-points): 15 s on 4 vCPUs (Intel Xeon).", "Our DFT code, HSE06 single point with band energies (20 atoms, 24 k-points, bands at 2 k-points): 1.9 min on 16 vCPUs (AMD EPYC).", "Our DFT code, r²SCAN single point with band energies (20 atoms, 64 k-points, bands at 4 k-points): 11 s on 16 vCPUs (AMD EPYC).", "Our DFT code, r²SCAN DFPT Γ-point phonons, permittivity and Born charges with their ground state (20 atoms, 36 k-points, further k-points of its own for the field's response): 65 s on 16 vCPUs (AMD EPYC).", "pydefect, finite-size charge corrections, 270 runs: 1 to 8 s each on 4 vCPUs, summing to 11 min.", "Its runs, timed or not, include those on the perfect crystal, and any on an element, but not those behind its hull of competing phases."]}}